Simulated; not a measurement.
{"molecule": "Hf(NMe2)3(OiPr)", "what": "The cross section and rate for the ionisation of tris(dimethylamido)(isopropoxo)hafnium by electrons, with its polarisability, in the gas", "formula": "C9H25HfN3O", "ligands": {"NMe2": "dimethylamido", "OiPr": "isopropoxo"}, "about": "Each species is calculated as one molecule in vacuum, in its lowest form found. Molecules are chosen to fill series, and some have never been made.", "series": ["The ions of Hf(NMe2)3X, in the gas", "The ions of Hf(NMe2)ₙ(OiPr), in the gas", "The ions of Hf(NMe2)₄₋ₙ(OiPr)ₙ, in the gas"], "method": {"structure": "The lowest form found of the neutral, a singlet, from starts that the learned potential OrbMol-v2 proposed. It was relaxed in ωB97X-D3(BJ), in PySCF.", "cross_section": "The binary-encounter-Bethe (BEB) model of Kim and Rudd (Phys. Rev. A 50, 3954), a formula with no fitted constant, on the binding and kinetic energies of Hartree–Fock orbitals from PySCF 2.15.1. Those are in def2-TZVP. The level with the largest share (78%) of the orbital that ωB97X-D3(BJ)'s ion lacks is moved to ωB97M-V's vertical ionisation energy, as is any that lies above that, and the others keep Hartree–Fock's energies, which are often too deep. The rates depend strongly on those levels, so they're rougher than the peak. It's the total over all the ions that a collision gives, but leaves out excitation followed by autoionisation. Orbitals of like energies are listed together. Atoms beyond Ne have that basis uncontracted, and SBKJC core potentials, after Huo and Kim (Chem. Phys. Lett. 319, 576). Ionisation from those cores is left out.", "on_G₀W₀'s_levels": "The same sum, on ωB97X-D3(BJ)'s orbitals in that basis, with their binding energies from PySCF's G₀W₀ (density-fitted, by analytic continuation), and with no level moved. Each estimates a band of the photoelectron spectrum, without spin–orbit coupling, though beyond about 20 eV a real band often breaks up into satellites. Levels that DFT puts deeper than 40 eV only keep DFT's energies, and are marked so. A level's make-up is Löwdin's, in the free atoms' orbitals.", "dipole_and_polarisability": "ωB97M-V without its VV10 term, in PySCF, with all electrons in x2c-TZVPPall and diffuse functions. The polarisability is the electronic part alone, from the dipole in small static fields."}, "checks_against_measurements": ["On 1 measured peak cross section of a transition metal's compound, BEB on Hartree–Fock's levels is off by 0.30 Å² (2.0%), but that is too few to judge. BEB on G₀W₀'s levels is off by 9.7%.", "The rates, and the cross sections away from the peak, aren't checked.", "On 23 measured first photoelectron bands of transition metals' compounds (mostly closed shells), G₀W₀ is off by a mean of 0.25 eV (2.6%) and at most 0.7 eV, which passes the limit of 5% that was set beforehand. Their deeper levels aren't checked.", "On 16 measured polarisabilities (of hydrides, halides, three metallocenes and OsO4), ωB97M-V is off by a mean of 0.31 Å³ (3.6%), which passes the limit of 6% that was set beforehand, as do its trends. It had no case like this one, so this counts as unchecked."], "vertical_ionisation_energy_eV": {"ωB97M-V": 7.69, "PBE0-D3(BJ)": 7.28, "r²SCAN-D4": 6.96, "B2GP-PLYP-D3(BJ)": 7.65}, "Hartree–Fock_orbitals_[binding_eV,kinetic_eV,electrons]": [[9.0, 39.9, 2, "moved to the ionisation energy"], [9.2, 39.9, 4], [11.4, 49.2, 4], [12.3, 40.8, 6], [13.7, 33.8, 8], [13.9, 35.7, 2], [14.5, 28.0, 8], [14.5, 35.3, 2], [16.0, 33.9, 8], [16.6, 28.0, 10], [16.6, 32.2, 2], [17.1, 28.3, 2], [17.6, 33.4, 2], [21.3, 40.7, 2], [22.1, 39.6, 6], [25.5, 36.3, 8], [27.8, 41.5, 2], [31.6, 47.0, 6], [35.2, 68.5, 2], [44.3, 42.9, 6], [80.7, 33.1, 2], [305.8, 436.0, 18], [422.1, 601.9, 6], [558.2, 794.4, 2]], "BEB_cross_section_Å²": {"8 eV": 0.0627, "10 eV": 0.727, "12 eV": 1.79, "15 eV": 4.58, "20 eV": 12.1, "30 eV": 23.8, "50 eV": 33.9, "70 eV": 36.4, "100 eV": 35.8, "200 eV": 28.8, "500 eV": 17.0, "1000 eV": 10.3}, "its_peak": {"eV": 78, "Å²": 36.6}, "BEB_rate_coefficient_for_Maxwellian_electrons_m³_per_s": {"kT = 2 eV": {"value": 1.1e-15, "with_the_methods'_highest_and_lowest_ionisation_energies": [1.1e-15, 1.4e-15]}, "kT = 3 eV": {"value": 7.4e-15, "with_the_methods'_highest_and_lowest_ionisation_energies": [7.4e-15, 8.5e-15]}, "kT = 5 eV": {"value": 4.6e-14, "with_the_methods'_highest_and_lowest_ionisation_energies": [4.6e-14, 4.9e-14]}, "kT = 10 eV": {"value": 2.4e-13, "with_the_methods'_highest_and_lowest_ionisation_energies": [2.4e-13, 2.5e-13]}}, "on_G₀W₀'s_levels": {"G₀W₀_levels_[binding_eV,kinetic_eV,electrons,make-up]": [[8.0, 41.5, 4, "68% N 2p"], [8.2, 41.0, 2, "63% N 2p"], [10.0, 52.2, 4, "52% O 2p"], [11.0, 42.4, 6, "40% N 2p, 22% C 2p"], [12.8, 34.3, 10, "51% C 2p, 33% H 1s"], [13.5, 32.4, 4, "54% C 2p, 33% H 1s"], [13.6, 28.6, 6, "58% C 2p, 37% H 1s"], [14.7, 34.1, 8, "52% C 2p, 20% N 2p"], [15.2, 28.4, 10, "51% C 2p, 24% H 1s"], [15.3, 32.2, 2, "53% C 2p, 21% H 1s"], [15.7, 28.4, 2, "48% C 2p, 22% H 1s"], [16.0, 33.5, 2, "49% C 2p, 21% O 2p"], [19.0, 41.7, 2, "26% H 1s, 25% C 2s"], [19.6, 40.7, 6, "32% H 1s, 23% C 2p"], [22.5, 37.4, 8, "48% C 2s, 32% H 1s"], [24.1, 43.4, 2, "50% C 2s, 22% H 1s"], [26.8, 47.6, 6, "41% N 2s, 27% C 2s"], [29.6, 68.1, 2, "58% O 2s"], [39.3, 42.7, 4, "96% Hf 5p"], [40.1, 42.8, 2, "94% Hf 5p", "DFT's"], [72.1, 33.5, 2, "96% Hf 5s", "DFT's"], [279.8, 435.5, 18, "99% C 1s", "DFT's"], [391.1, 601.4, 6, "100% N 1s", "DFT's"], [522.0, 793.8, 2, "100% O 1s", "DFT's"]], "BEB_cross_section_Å²": {"8 eV": 0.00432, "10 eV": 1.09, "12 eV": 2.82, "15 eV": 6.83, "20 eV": 16.2, "30 eV": 29.4, "50 eV": 40.1, "70 eV": 42.3, "100 eV": 41.1, "200 eV": 32.6, "500 eV": 19.1, "1000 eV": 11.6}, "its_peak": {"eV": 74, "Å²": 42.4}, "BEB_rate_coefficient_for_Maxwellian_electrons_m³_per_s": {"kT = 2 eV": 1.6e-15, "kT = 3 eV": 1.1e-14, "kT = 5 eV": 6.2e-14, "kT = 10 eV": 3e-13}, "agreement": "Its first level, at 7.98 eV, is 4% above ωB97M-V's vertical ionisation energy without its spin–orbit shift. Its peak is 16% above that on Hartree–Fock's levels, and its rate at kT = 3 eV is 43% above theirs."}, "in_ωB97M-V": {"dipole_moment_D": 0.56, "mean_polarisability_Å³": 28.2}, "atoms_in_ωB97X-D3(BJ)_Å": "Hf 0.000 0.000 0.000; C -2.481 -1.691 0.154; N -1.412 -1.283 -0.737; C -1.553 -1.815 -2.074; H -2.515 -2.791 0.285; H -2.344 -1.247 1.157; H -3.477 -1.368 -0.211; H -0.729 -1.463 -2.715; H -2.507 -1.502 -2.546; H -1.534 -2.923 -2.081; C 0.230 1.639 -2.447; N 1.025 0.791 -1.579; C 2.409 0.695 -1.985; H 0.606 2.681 -2.480; H -0.818 1.686 -2.093; H 0.201 1.260 -3.488; H 2.965 0.046 -1.290; H 2.907 1.686 -1.998; H 2.511 0.265 -3.002; C 1.483 -2.487 1.348; N 1.345 -1.069 1.103; C 2.304 -0.265 1.836; H 0.725 -3.047 0.778; H 1.353 -2.737 2.421; H 2.481 -2.862 1.045; H 2.208 -0.388 2.933; H 2.158 0.810 1.619; H 3.349 -0.510 1.561; C 0.075 3.048 2.550; C -1.095 2.646 1.655; C -1.363 3.680 0.564; O -0.847 1.393 1.075; H 0.989 3.172 1.945; H -0.127 3.999 3.068; H 0.263 2.272 3.308; H -2.003 2.556 2.285; H -1.608 4.663 0.997; H -2.204 3.360 -0.070; H -0.471 3.793 -0.075", "run_times": ["ωB97X-D3(BJ) relaxations of a neutral species, with its vibrations, and its single points in four functionals and with spin–orbit coupling, and its ions at that structure, its Hartree–Fock orbitals and its dipole in small fields, in PySCF (39 atoms): 3,052 s on 32 vCPUs (AMD EPYC).", "ωB97X-D3(BJ) single points of a neutral and its cation, with the neutral's Hartree–Fock orbitals and G0W0 levels, in PySCF (39 atoms): 608 s on 32 vCPUs (AMD EPYC)."]}